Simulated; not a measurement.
{"formula": "ScMnCu4", "space_group": "F-43m", "property": "optical response and colour of a metal", "method": {"name": "r²SCAN", "program": "dft", "known_error": "In our tests on 21 metals, its reflectance near 633 nm missed the measured one by 4 percentage points in the median, but by 19 to 28 in copper, TiN and AuAl₂, and in an earlier test by 38 in VN."}, "notes": ["The spectrum is that of independent particles, without local fields or spin–orbit coupling. The free electrons' damping isn't calculated, but taken as 0.1 eV. The transitions between bands are smeared by 0.1 eV, and their lifetimes, which would smooth peaks and dips, are left out.", "A reflectance is a flat surface's at normal incidence, and the colour is that of its mirror reflection in daylight. They and ε are means over polarisations. The film is free-standing and has that mean ε, and the sunlight is AM1.5G. The sphere is far smaller than the wavelength, and a value for a range is a mean over photon energy.", "r²SCAN puts the filled d bands of Cu too high, so any transitions from them begin too low, in a true metal by some tenths of an eV. These are the figures of the magnetic order that is given, and can change much with that order. The plasma energy and colour can be far off if the moments are false.", "The lowest plasmon is taken as the first energy at which ε₁ rises through zero with an ε₂ under 2, or under 5 if that zero is sharp. The strongest peak of energy loss can lie far higher. Over 8 eV ε₁ often grazes zero, so the plasmon can be many eV wide, and another zero could have counted. Its energy hasn't been tested against measurement.", "The remaining notes are on the crystal's structure and ground state.", "r²SCAN can give a metal moments that are too large, or that the real one lacks, and can choose the wrong order."], "structure": {"cell": {"a": 6.923}, "sites": [["Sc", "4a", 0, 0, 0], ["Mn", "4c", 0.25, 0.25, 0.25], ["Cu", "16e", 0.6244, 0.6244, 0.6244]], "relaxed_in": "r²SCAN", "starting_structure": "a calculated one from the Alexandria database"}, "values": {"unscreened_plasma_energy_of_free_electrons_eV": 4.94, "lowest_plasmon_eV": 11.44, "interband_onset_eV": null, "reflectance_percent": {"450 nm": 51, "550 nm": 53, "633 nm": 58, "650 nm": 58}, "permittivity_at_633_nm": {"ε1": -5.0, "ε2": 18}, "interband_ε2": {"0.5 eV": 96, "0.75 eV": 32, "1 eV": 15, "1.25 eV": 16, "1.5 eV": 15, "2 eV": 17, "3 eV": 12, "5 eV": 7.2}, "plasmonic_quality_−ε1/ε2_at_633_nm": 0.27, "colour_CIELAB": {"L*": 79, "a*": 3, "b*": 4, "C*": 5}, "sunlight_absorbed_by_an_opaque_piece_percent": 38, "daylight_through_a_10_nm_film_percent": 29, "absorption_of_a_small_sphere_in_water_um2_per_um3": {"400 to 700 nm": 19, "700 to 1350 nm": 6.9}, "mean_interband_ε2_from_800_to_2500_nm": 28}, "ground_state": {"method": "r²SCAN", "program": "dft", "energy_above_hull_meV_per_atom": 19, "magnetic_order": "ferromagnetic"}, "notes_on_the_results": {"notes": ["With the transitions between bands, the lowest plasmon lies at 11.44 eV, where the mean ε₁ rises through zero and ε₂, with the free electrons' part, is 1.5.", "Up to 8 eV, the mean ε₂ of the transitions between bands has a local peak of 20 at 1.8 eV. It is already over 1 at 0.3 eV, the lowest energy that is looked at, so no onset is given. A clear window, in which it stays under 1 just above the plasmon, is looked for only where the plasmon lies under 5 eV.", "Between 0.5 and 5 eV, a small sphere of it in water absorbs with its most prominent peak at 1.47 eV, where its cross-section for each volume is 11 μm² per μm³ and ε is −4.2 + 15i. By 5 eV that cross-section has risen further, to 70. The sphere's plasmon needs ε₁ near −3.5 and a small ε₂."]}, "run_times": {"this_property": ["r²SCAN single point with independent-particle optics (6 atoms, 12×12×12 k-mesh, 91 bands, k·p interpolation between the k-points, spin-polarised): 3.0 min on 4 vCPUs (Intel Xeon)."]}}